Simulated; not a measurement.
{"formula": "BaSrMgSi2O7", "space_group": "P2_1", "property": "Seebeck coefficient against doping and temperature", "of": {"carriers": "holes"}, "method": {"name": "Boltzmann equation at a constant relaxation time, on HSE06's bands with spin–orbit coupling, as our own script fitted them to its levels and r²SCAN's", "program": "The DFT code and BoltzTraP2 26.3.1", "known_error": "In our only tests with gaps over 1 eV in r²SCAN, on three oxides and TiCoSb, whose gaps reach 2.2 eV, it fell short of all 14 measured coefficients, typically by a third. Our checks add no k-points between the lines that a note describes, so a value can occasionally be off by several times what they show, above all where many bands cross near an edge, as in a supercell."}, "notes": ["Each mass is that of one parabolic band with as many holes and the same conductivity or Seebeck coefficient.", "The values without an axis are for grains of all orientations side by side. In so low a symmetry the axes are the conductivity's principal ones, which are found anew at each doping and temperature.", "While one sign of carrier conducts, the coefficient depends on how the relaxation time changes with energy, and not on its length. The second set of values has scattering in proportion to the density of states, which in doped crystals missed measurements by more, nearly always falling short, and sometimes had the wrong sign.", "Doping only moves the Fermi level in the static crystal's bands, which is crude at 10²¹ per cm³. Phonon drag and polarons are left out, and whether the crystal can be so doped or so heated isn't calculated.", "The remaining notes are on the crystal's structure and ground state.", "The gap in r²SCAN is typically 20 to 30% too narrow, by our tests."], "caution": "Some of these results are doubtful; see the notes after them.", "structure": {"cell": {"a": 5.275, "b": 8.122, "c": 8.126, "beta": 90.91}, "sites": [["Ba", "2a", 0.0131, 0, 0.0881], ["Sr", "2a", 0.0042, 0.6662, 0.4162], ["Mg", "2a", 0.4979, 0.8335, 0.747], ["Si", "2a", 0.4446, 0.4708, 0.6016], ["Si", "2a", 0.4562, 0.1952, 0.8767], ["O", "2a", 0.2397, 0.6911, 0.1273], ["O", "2a", 0.2513, 0.9727, 0.4045], ["O", "2a", 0.2953, 0.4111, 0.4347], ["O", "2a", 0.3109, 0.0274, 0.8189], ["O", "2a", 0.3122, 0.642, 0.6613], ["O", "2a", 0.3357, 0.2551, 0.0503], ["O", "2a", 0.3492, 0.3333, 0.7404]], "relaxed_in": "r²SCAN", "starting_structure": "a calculated one from the Materials Project"}, "values": {"net_doping_per_cm3": [1e+18, 1e+19, 1e+20, 1e+21], "seebeck_coefficient_microvolt_per_K": {"300 K": [762, 564, 366, 169], "600 K": [820, 621, 423, 225], "900 K": [854, 655, 457, 259]}, "seebeck_coefficient_with_scattering_by_density_of_states_microvolt_per_K": {"300 K": [739, 540, 343, 154], "600 K": [796, 597, 399, 200], "900 K": [829, 631, 432, 234]}, "seebeck_coefficient_by_axis_microvolt_per_K": {"best conducting": {"300 K": [763, 565, 366, 167], "600 K": [812, 614, 416, 216], "900 K": [844, 645, 447, 248]}, "second": {"300 K": [738, 540, 343, 165], "600 K": [854, 656, 458, 267], "900 K": [900, 701, 503, 306]}, "third": {"300 K": [786, 588, 391, 209], "600 K": [866, 667, 469, 272], "900 K": [895, 696, 498, 299]}}, "conductivity_over_relaxation_time_1e18_per_ohm_m_s": {"300 K": [0.0046, 0.046, 0.46, 4.3], "600 K": [0.0034, 0.034, 0.34, 3.2], "900 K": [0.0025, 0.025, 0.25, 2.4]}, "conductivity_over_relaxation_time_by_axis_1e18_per_ohm_m_s": {"best conducting": {"300 K": [0.012, 0.12, 1.2, 11], "600 K": [0.0086, 0.086, 0.85, 8.0], "900 K": [0.0062, 0.062, 0.62, 5.8]}, "second": {"300 K": [0.0011, 0.011, 0.11, 0.87], "600 K": [0.00086, 0.0086, 0.086, 0.83], "900 K": [0.00078, 0.0078, 0.078, 0.77]}, "third": {"300 K": [0.00068, 0.0068, 0.068, 0.66], "600 K": [0.0007, 0.007, 0.07, 0.7], "900 K": [0.00064, 0.0064, 0.064, 0.64]}}, "fermi_level_below_the_valence_band_top_eV": {"300 K": [-0.17, -0.11, -0.05, 0.02], "600 K": [-0.4, -0.28, -0.16, -0.03], "900 K": [-0.64, -0.46, -0.28, -0.1]}, "conductivity_mass_in_electron_masses": {"300 K": [6.2, 6.2, 6.2, 6.6], "600 K": [8.3, 8.3, 8.4, 8.9], "900 K": [11, 11, 11, 12]}, "seebeck_mass_in_electron_masses": {"300 K": [8.0, 8.0, 7.9, 7.3], "600 K": [6.2, 6.2, 6.2, 5.9], "900 K": [5.4, 5.4, 5.4, 5.2]}, "highest_power_factor_over_relaxation_time_1e10_W_per_m_K2_s": {"300 K": 12, "600 K": 16, "900 K": 16}, "doping_at_that_power_factor_per_cm3": {"300 K": 9e+20, "600 K": 1e+21, "900 K": 1e+21}, "seebeck_coefficient_at_that_power_factor_microvolt_per_K": {"300 K": 179, "600 K": 225, "900 K": 259}, "gap_of_these_bands_eV": 6.3}, "ground_state": {"method": "r²SCAN", "program": "dft", "energy_above_hull_meV_per_atom": 1, "magnetic_order": "none"}, "notes_on_the_results": {"notes": ["The holes are so heavy that they may hop rather than move in bands, which the calculation assumes.", "The bands are r²SCAN's, corrected by a fit to HSE06's own levels at 37 k-points. Near the edges the fit misses a point that is left out of it by about 2 meV, on average.", "The bands have a gap of 6.30 eV, against a gap of 5.24 eV in r²SCAN with spin–orbit coupling.", "Within 0.3 eV of their top, the valence bands have maxima at the zone-boundary point k = (0.5, 0, −0.5) (one valley), at the zone-boundary point k = (0.5, 0.5, 0) (one valley, 0.03 eV lower), at the zone-boundary point k = (0.5, 0, 0) (one valley, 0.06 eV lower), at Γ (one valley, in one spin–orbit branch, 0.12 eV lower) and further off at other points. Here k is in the reciprocal axes of the conventional cell. Valleys with a barrier of under 15 meV between them count as one. Where the coupling parts the spins, a valley that is named for a point may lie beside it. Where two bands cross, the interpolation can make the crossing look like a valley.", "The sums count the calculated bands' states within 1.2 eV of the band edges, with BoltzTraP2's limit on the Fermi function's argument (fd._FD_XMAX) set to 60. For the second set, our script finds the mean squared velocity at each energy in bins of 0.005 meV, on up to eight randomly shifted k-meshes.", "BoltzTraP2 interpolated the bands from 1,010 k-points that symmetry leaves distinct, and misses further points near the edges by about 1 meV. The crystal's lattice planes lie up to 8.1 Å apart, so each k-point near a band edge was put on a line of 16 across the zone, at right angles to those planes. As a check, the sums were repeated with lines of half as many, and with a Fourier series that is smoother from one line to the next, each time with other random shifts. That changes the given tables of Seebeck coefficients and conductivities by 2% or less, with a coefficient's size taken as at least 86 μV/K and at most 500.", "The highest power factor is sought among the dopings of 10¹⁷ to 10²¹ per cm³ that give the coefficient the carriers' own sign, and leave the Fermi level within 0.5 eV of the gap. At 600 and 900 K it is still rising at one of those limits."]}, "run_times": {"this_property": ["r²SCAN+SOC single point with band energies, 6 runs (24 atoms, 24 k-points): from 30 s (bands at 38 k-points) to 1.7 min (bands at 42 k-points) on 16 vCPUs, summing to 5.4 min.", "Gaussian-process model of a hybrid's correction to the bands, 3 runs: 2 s each on 4 vCPUs (AMD EPYC), summing to 6 s.", "HSE06+SOC single point with band energies, 3 runs (24 atoms, 12 k-points, light settings): from 2.1 min (bands at 9 k-points) to 3.4 min (bands at 12 k-points) on 32 vCPUs (Intel Xeon), summing to 8.1 min.", "r²SCAN+SOC single point with band energies, 9 runs (24 atoms, 24 k-points): from 2.0 min to 6.5 min (both of those: bands at 95 k-points) on 16 vCPUs (Intel Xeon), summing to 40 min.", "BoltzTraP2, band interpolation and Boltzmann transport, 3 runs (24 atoms, 38 bands): from 47 s (1,010 irreducible k-points) to 76 s (511 irreducible k-points) on 4 vCPUs, summing to 3.3 min.", "BoltzTraP2, band interpolation and search for valleys (24 atoms, 38 bands, 156 irreducible k-points): 3 s on 4 vCPUs (Intel Xeon).", "Together these used 17 vCPU-hours."]}}